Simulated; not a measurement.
{"formula": "Y2CoIr3Ga4", "space_group": "P-4m2", "property": "magnetic ground state among collinear orders", "method": {"name": "r²SCAN", "program": "dft", "known_error": "On metals of V to Ni other than oxides and halides in our tests, it told rightly whether a magnet has a net moment or is an antiferromagnet in 82 of 96, made strong magnets' net moments 14% too large on average, and gave moments to 13 of 22 that have no magnetic order. Its competing phases and elements may have used any of our builds. Put on one zero, their energies agreed within 0.13 meV per atom in nine of ten, but about one magnetic run in fifty ended in another state."}, "notes": ["The moments are spins alone, and a site's is that within a sphere whose radius is about 0.4 of its atom's shortest bond.", "The values with spin–orbit coupling rest on a further run, with no atom moved and the spins started along c. All the others leave it out.", "r²SCAN puts the magnetic metals Cr, Fe and Co too low in energy beside many of their compounds, so one that has been made can seem unstable, most of all where that element is among its competing phases.", "Plain r²SCAN's moments in the antiferromagnetic metals that we tested were about right where the measured ones are large, but 1 to 2 μB too high where those are about 2 μB or less. Plain r²SCAN also gives moments, small or large, to many metals that have no magnetic order."], "caution": "Some of these results are doubtful; see the notes after them.", "values": {"magnetic_order": "antiferromagnetic", "kind_of_order_is_decided_in_this_method": true, "net_moment_μB_per_formula_unit": 0.0, "site_moments_μB": {"Co": [0.82, -0.82]}, "with_spin_orbit": {"sizes_of_spin_moments_μB": {"Co": 0.8}}, "without_it_on_the_same_k_points": {"sizes_of_spin_moments_μB": {"Co": 0.84}}, "list_of_orders": [{"order": "the ground state's order (spins opposed in half of the Co–Co pairs at 4.14 Å and half at 10.18 Å)", "energy_meV_per_magnetic_atom": -7.5}, {"order": "spins opposed in half of the Co–Co pairs at 4.14 Å and all at 10.18 Å", "energy_meV_per_magnetic_atom": -7.5}, {"order": "spins opposed in half of the Co–Co pairs at 4.14 Å and none at 10.18 Å", "energy_meV_per_magnetic_atom": -6.8}, {"order": "no moments", "energy_meV_per_magnetic_atom": 0}]}, "structure": {"cell": {"a": 4.146, "c": 10.191}, "sites": [["Y", "2g", 0, 0.5, 0.2352], ["Co", "1a", 0, 0, 0], ["Ir", "1b", 0.5, 0.5, 0], ["Ir", "2g", 0, 0.5, 0.6369], ["Ga", "1c", 0.5, 0.5, 0.5], ["Ga", "1d", 0, 0, 0.5], ["Ga", "2g", 0, 0.5, 0.8776]], "relaxed_in": "r²SCAN", "starting_structure": "a calculated one from the Alexandria database"}, "ground_state": {"method": "r²SCAN", "program": "dft", "energy_above_hull_meV_per_atom": 81}, "notes_on_the_results": {"notes": ["By their coarse meshes of k-points, the list's energies can be several meV off.", "Spins are opposed in half of the Co–Co pairs at 4.15 Å and in all at 5.86 Å. Only some starts reach its moments, and DFT often gives such a metal moments that the real one lacks, so this one's may not be real.", "This is the lowest state found from ten collinear starts. The list's distances and energies, per Co, are from rougher runs with fewer k-points, on the structure relaxed from parallel spins. With the two compared states relaxed and with the full k-points, this state lies 9.9 meV per Co below the state without moments."]}}